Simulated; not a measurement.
{"formula": "In2GaAs3", "space_group": "I-4m2", "property": "vacancy", "of": {"defect": "Ga vacancy", "ends_as": "As on Ga's site beside a vacancy of As", "charge": 0}, "method": {"name": "r²SCAN+rVV10 supercell, relaxed in a fixed cell", "program": "dft", "known_error": "In 25 pure metals the vacancy's energy was 0.3 eV from the measured one on average and up to 1.1 eV off, and five vacancies other than O's in compounds with a gap were 0.2 to 1.1 eV too low; no alloy or metallic compound was checked, and of magnetic compounds only two oxides, whose O vacancies were 0.3 and 0.9 eV too high."}, "notes": ["It is in a supercell of 60 atoms that repeats every 11.1 Å.", "In the compound the chemical potential of Ga is at most its element's, and wherever it is lower, the vacancy costs less by as much.", "This functional tends to spread electrons that may really be localised, with a distortion and a deep level, and no starting structure was made to localise a single one.", "Only the neutral defect was calculated, though in a crystal with a gap a charged one may cost less."], "caution": "Some of these results are doubtful; see the notes after them.", "structure": {"cell": {"a": 4.19, "c": 17.892}, "sites": [["In", "4e", 0, 0, 0.3373], ["Ga", "2a", 0, 0, 0], ["As", "2c", 0, 0.5, 0.25], ["As", "4f", 0, 0.5, 0.5748]], "relaxed_in": "r²SCAN+rVV10", "starting_structure": "a calculated one from the Materials Project"}, "values": {"formation_energy_with_its_atom_put_in_its_element_eV": 3.27, "the_same_with_no_atom_moved_eV": 3.85, "element_as": "α-Ga (space group Cmce)", "change_of_net_moment_muB": null}, "ground_state": {"method": "r²SCAN+rVV10", "program": "dft", "energy_above_hull_meV_per_atom": 21, "magnetic_order": "none"}, "notes_on_the_results": {"notes": ["Relaxing moves the nearest atoms: 4 As by between 2.36 Å inwards and 0.08 Å outwards. One As atom moves into the empty site and leaves its own, so the defect is an antisite beside a vacancy of As. The distances that shorten by 0.4 Å or more, to under 3.6 Å, are 1 As–As from 4.19 to 2.48 Å, 2 As–As from 3.99 to 2.53 Å, 1 In–In from 4.19 to 3.05 Å and 1 Ga–In from 4.15 to 3.21 Å.", "It has no moment in this cell, where both spins share an odd number of electrons equally, though a lone vacancy would have at least one unpaired. The crystal's gap in r²SCAN+rVV10 is 0.25 eV, and the vacancy leaves 1.0 electrons in the conduction band or near it. Electrons or holes crowd the band of so small a cell, and an estimate of that, 0.23 eV, has been taken off the energy. Even so, the vacancy's energy can lie 0.5 eV from a lone one's.", "A learned potential (PET-OMat) gave DFT its first guess, and found no other low minimum by pushing the atoms around this vacancy. Three further starting structures for DFT had a new bond between two of the vacancy's anions, or one anion moved into the empty site. One of the first kind gave the lowest form. Also relaxed: the same site from its first guess, 0.18 eV higher (its largest move is As's 0.25 Å).", "The remaining notes are on the crystal's structure and ground state.", "In r²SCAN+rVV10, a gap as narrow as this crystal's is often half the real one, or less."]}, "run_times": {"this_property": ["The learned potential PET-OMat, relaxations of a supercell with a vacancy (59 atoms, 1 defect position): 28 s on 16 vCPUs (Intel Xeon).", "r²SCAN+rVV10 relaxation in a fixed cell, 5 runs (8 k-points): from 55 s (59 atoms, 5 steps) to 4.0 min (59 atoms, 18 steps) on 16 vCPUs (Intel Xeon), summing to 11 min.", "r²SCAN+rVV10 single point, 12 runs: from 12 s (6 atoms, 360 k-points) to 2.8 min (59 atoms, 8 k-points, spin-polarised) on 16 vCPUs, summing to 18 min.", "r²SCAN+rVV10 single point (6 atoms, 80 k-points): 9 s on 4 vCPUs (Intel Xeon).", "Together these used 8.0 vCPU-hours.", "Its runs, timed or not, include those on the perfect crystal, but not any shared ones behind its element's energy."]}}